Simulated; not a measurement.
{"material": "Fd-3m YNi₂(100) on Fd-3m TiW(100) [bcc (100)]", "family": "joints between two conductors", "design": {"substrate": "TiW", "film": "YNi2", "fit": 1}, "method": "One abrupt interface between two stoichiometric slabs in vacuum, at 0 K, with the film strained to the substrate. Indices are on the axes of each space group's standard setting. Each crystal was relaxed beforehand in r²SCAN+rVV10 in VASP. The learned potential PET-MAD ranked its faces and endings, and with D3 chose the arrangement, and but for magnetic metals and some other magnets set the film's thinning and inner displacements and each slab's far face, which DFT holds as they are. r²SCAN+rVV10 in our DFT code (PAW, 480 eV, dipole correction) relaxed up to 6 Å on each side of the interface, and the same atoms of each slab alone, for up to three pairs of endings. The values are those of the pair with the highest work of separation less the cost of its two cuts, which is the potential's less what the bare slabs gain in DFT.", "check_against_measurements": {"summary": "The works were compared with published values for 30 pairs. The 6 pairs of solid elements, whose values rest on estimated surface energies, were 0.27 J/m² off (root mean square), but the 24 of a metal on a carbide, nitride or boride, mostly measured as liquid drops and then raised by 28% (the median by which the solid metals' calculated surface energies exceed their liquids' measured surface tensions), were 1.3 J/m² too high on average, and their differences hardly beat predicting none (1.15 against 1.26 J/m²). The work functions of 41 faces, nearly all of elements, were 0.31 eV off, and 0.11 eV too low on average. Works between other compounds, and the distance, are unchecked. About a fifth of the library was added after this comparison: most of its magnets, ordered alloys and semimetals, every crystal of over 24 atoms, and those with Pr, Nd or a noble gas.", "properties": {"work of separation": {"bar": "missed, with an error in a change of 1.18 J/m², against a bar of 0.45 and 1.44 for predicting no change", "least_change_taken_as_resolved": "1.45 J/m²"}, "contact potential": {"bar": "missed, with an error in a change of 0.41 eV, against a bar of 0.30 and 0.82 for predicting no change", "least_change_taken_as_resolved": "0.45 eV"}}}, "warnings": ["TiW is a small ordered cell, which stands for a crystal whose mixed atoms are usually disordered.", "Nothing tests how far the two crystals would react in time, or whether this interface could be grown. Other faces, endings or oxygen contents can give very different values."], "caution": "Some of these results are doubtful; see the notes after them.", "substrate": {"formula": "TiW", "space_group": "Fd-3m", "lattice_lengths_A": [6.341, 6.341, 6.341], "face": "(100)", "cells_in_the_ending": 1, "outer_planes_before_relaxing": "TiW, TiW at 1.6 Å", "on_the_relaxed_bare_face": "each element's outermost atom lies at a depth of 0.0 Å for Ti and 0.2 Å for W", "bare_work_function_eV": 3.84}, "film": {"formula": "YNi2", "space_group": "Fd-3m", "lattice_lengths_A": [7.101, 7.101, 7.101], "face": "(100)", "cells_in_the_ending": 1, "outer_planes_before_relaxing": "Ni₂, Y at 0.9 Å, Ni₂ at 1.8 Å, Y at 2.7 Å", "on_the_relaxed_bare_face": "each element's outermost atom lies at a depth of 0.0 Å for Ni and 0.3 Å for Y", "note": "The lattice lengths are the unstrained crystal's, and the bare levels the strained film's.", "bare_work_function_eV": 3.99}, "fit": "4 cells of YNi₂(100) on 5 of TiW(100), with [01-1] along [01-3], in 100.5 Å² and 164 atoms; the film is strained by −0.2% and −0.2% in the plane and +0.3% along its normal", "values": {"work_of_separation_J_per_m2": 3.87, "shortest_distance_across_A": 2.27, "contact_potential_eV": 0.15}, "standard_errors": {}, "definitions": {"work_of_separation_J_per_m2": "The energy to part the interface into two relaxed slabs, with the film still strained.", "shortest_distance_across_A": "The shortest distance between an atom of the substrate and one of the film.", "contact_potential_eV": "The film's work function less the substrate's, on the bare faces that join."}, "search": ["the learned potential PET-MAD, with D3's dispersion, relaxed 32 placings of 2 pairs of endings, and has a work of separation of 4.35 J/m² for this one", "TiW ends, before relaxing and in one cell of its face, in TiW, TiW at 1.6 Å", "YNi₂ ends, before relaxing and in one cell of its face, in Ni₂, Y at 0.9 Å, Ni₂ at 1.8 Å, Y at 2.7 Å", "TiW's indices are on its ordered cell's axes, and its (100) is the (100) face of its parent bcc"], "other_endings": ["in the same DFT with YNi₂ ending in Y, Ni₂ at 0.9 Å, Y at 1.8 Å, Ni₂ at 2.7 Å, which ranks 0.86 J/m² behind: contact potential −1.09 eV and work of separation 3.01 J/m², with a bare work function of 2.75 eV for YNi₂ and Ni–Ti nearest across (its joined cell's furthest atom, of Ti, moved 0.87 Å; less sure, for a rearranged bare slab)"], "bonding": "shortest distance across 2.27 Å (Ni–Ti, the film's atom first); contacts within 1.17 times their covalent radii and 0.7 Å of both atoms' shortest: Ni–Ti 18.9 per nm² at 2.27–3.12 Å, Ni–W 19.9 per nm² at 2.33–3.24 Å, Y–Ti 5.0 per nm² at 2.79–3.52 Å, Y–W 5.0 per nm² at 2.83–3.65 Å", "structure": {"cell_A": [[4.484, 8.968, 0.0], [-8.968, 4.484, 0.0], [0.0, 0.0, 38.4]], "symbols": "Ti W Ti W Ti W Ti W Ti W Ti W Ti W Ti W Ti W Ti W Ti W Ti W Ti W Ti W Ti W Ti W Ti W Ti W Ti W Ti W Ti W Ti W Ti W Ti W Ti W Ti W Ti W Ti W Ti W Ti W Ti W Ti W Ti W Ti W Ti W Ti W Ti W Ti W Ti W Ti W Y Ni Ni Y Ni Ni Y Ni Ni Y Ni Ni Y Ni Ni Y Ni Ni Y Ni Ni Y Ni Ni Y Ni Ni Y Ni Ni Y Ni Ni Y Ni Ni Y Ni Ni Y Ni Ni Y Ni Ni Y Ni Ni Y Ni Ni Y Ni Ni Y Ni Ni Y Ni Ni Y Ni Ni Y Ni Ni Y Ni Ni Y Ni Ni Y Ni Ni Y Ni Ni Y Ni Ni Y Ni Ni", "substrate_atoms": 80, "positions_from_the_learned_potential_A": [[-2.24, 4.48, 7.14], [-4.48, 6.73, 7.39], [-2.24, 6.72, 8.72], [-4.48, 4.48, 8.74], [-4.49, 6.73, 10.31], [-2.24, 4.48, 10.35], [-4.48, 4.48, 11.92], [-2.24, 6.73, 11.92], [-2.24, 4.49, 13.49], [-4.48, 6.73, 13.49], [-2.22, 6.73, 15.11], [-4.48, 4.49, 15.06], [-4.45, 6.74, 16.61], [-2.22, 4.53, 16.71], [-4.49, 4.57, 18.18], [-2.17, 6.77, 18.29], [-2.24, 8.97, 7.14], [-4.48, 11.21, 7.39], [-2.24, 11.21, 8.72], [-4.48, 8.97, 8.74], [-4.49, 11.21, 10.31], [-2.24, 8.97, 10.35], [-4.48, 8.97, 11.92], [-2.24, 11.21, 11.92], [-2.25, 8.97, 13.5], [-4.48, 11.22, 13.5], [-2.27, 11.2, 15.11], [-4.48, 8.98, 15.07], [-4.46, 11.27, 16.76], [-2.26, 8.95, 16.71], [-4.61, 8.93, 18.24], [-2.23, 11.14, 18.28], [-6.72, 4.48, 7.14], [-0.0, 2.24, 7.39], [-6.73, 6.72, 8.72], [-4.48, 13.45, 8.74], [-0.0, 2.24, 10.31], [-6.73, 4.48, 10.35], [-0.0, 0.0, 11.92], [-6.73, 6.73, 11.92], [-6.73, 4.48, 13.49], [-0.0, 2.24, 13.49], [-6.73, 6.72, 15.07], [-8.96, 4.5, 15.08], [-0.01, 2.24, 16.68], [-6.73, 4.45, 16.64], [-8.85, 4.63, 18.45], [-6.65, 6.72, 18.01], [-6.72, 8.97, 7.14], [-0.0, 6.73, 7.39], [2.24, 6.72, 8.72], [0.0, 4.48, 8.74], [-0.0, 6.73, 10.31], [-6.73, 8.97, 10.35], [0.0, 4.48, 11.92], [2.24, 6.73, 11.92], [2.24, 4.49, 13.49], [-0.0, 6.72, 13.5], [2.26, 6.74, 15.09], [-0.01, 4.48, 15.08], [0.03, 6.7, 16.68], [2.22, 4.5, 16.58], [0.04, 4.37, 18.45], [2.23, 6.79, 18.12], [2.25, 8.97, 7.14], [-0.0, 11.21, 7.39], [-2.24, 2.24, 8.72], [0.0, 8.97, 8.74], [-0.0, 11.21, 10.31], [2.24, 8.97, 10.35], [-0.0, 8.97, 11.92], [-2.24, 2.24, 11.92], [2.24, 8.98, 13.49], [-0.01, 11.21, 13.5], [-2.24, 2.26, 15.09], [-0.01, 8.96, 15.07], [-0.06, 11.21, 16.61], [2.27, 9.0, 16.63], [0.05, 8.96, 18.13], [-2.36, 2.27, 18.12], [-6.12, 3.35, 31.26], [0.04, 10.07, 30.21], [-3.31, 3.37, 30.21], [-2.76, 10.08, 29.36], [-5.02, 2.81, 28.57], [-2.74, 1.67, 28.57], [-0.51, 8.97, 27.62], [-5.56, 4.48, 26.76], [-2.2, 11.21, 26.76], [-3.88, 2.24, 25.88], [0.61, 8.41, 24.99], [-1.64, 9.53, 24.99], [-6.1, 3.4, 24.13], [0.08, 10.1, 23.24], [-3.3, 3.36, 23.19], [-2.81, 10.13, 22.39], [-5.02, 2.87, 21.52], [-2.71, 1.76, 21.28], [-0.52, 9.0, 20.82], [-6.39, 4.37, 19.51], [-4.47, 2.39, 19.35], [-3.88, 7.84, 31.26], [-2.2, 5.58, 30.21], [-1.07, 7.86, 30.21], [-5.0, 5.6, 29.36], [-2.78, 7.3, 28.57], [-0.49, 6.15, 28.57], [-2.76, 4.48, 27.62], [-3.32, 8.96, 26.76], [-4.44, 6.73, 26.76], [-1.64, 6.73, 25.88], [-1.64, 3.92, 24.99], [-3.88, 5.04, 24.99], [-3.9, 7.81, 24.06], [-2.22, 5.6, 23.25], [-1.09, 7.85, 23.27], [-4.89, 5.54, 22.2], [-2.72, 7.24, 21.4], [-0.52, 6.14, 21.63], [-2.5, 4.54, 20.36], [-2.81, 8.91, 19.6], [-4.41, 6.75, 19.52], [-1.64, 1.11, 31.26], [-4.45, 12.31, 30.21], [-7.79, 5.61, 30.21], [1.72, 7.84, 29.36], [-0.54, 0.57, 28.57], [-7.22, 3.91, 28.57], [-5.0, 11.21, 27.62], [-1.08, 2.24, 26.76], [2.29, 8.97, 26.76], [-8.36, 4.48, 25.88], [-3.88, 10.65, 24.99], [2.85, 7.29, 24.99], [-1.67, 1.08, 24.06], [-4.46, 12.32, 23.25], [-7.82, 5.6, 23.27], [1.86, 7.75, 22.16], [-0.48, 0.5, 21.43], [-7.25, 3.91, 21.62], [-4.72, 11.24, 20.31], [-0.69, 2.2, 19.75], [2.29, 9.03, 19.53], [0.61, 5.6, 31.26], [-6.69, 7.83, 30.21], [-5.55, 10.1, 30.21], [-0.52, 3.36, 29.36], [1.7, 5.05, 28.57], [-4.98, 8.39, 28.57], [-7.24, 6.73, 27.62], [1.16, 6.72, 26.76], [0.05, 4.48, 26.76], [-6.12, 8.97, 25.88], [-6.12, 6.16, 24.99], [0.61, 2.8, 24.99], [0.63, 5.65, 24.14], [-6.64, 7.86, 23.23], [-5.54, 10.08, 23.19], [-0.54, 3.39, 22.42], [1.71, 5.08, 21.52], [-4.93, 8.48, 21.25], [-7.25, 6.76, 20.76], [0.24, 6.6, 19.5], [2.29, 4.62, 19.36]], "relaxed_positions_A": [[-2.24, 4.48, 7.14], [-4.48, 6.73, 7.39], [-2.24, 6.72, 8.72], [-4.48, 4.48, 8.74], [-4.49, 6.73, 10.31], [-2.24, 4.48, 10.35], [-4.48, 4.48, 11.92], [-2.24, 6.73, 11.92], [-2.24, 4.49, 13.5], [-4.48, 6.73, 13.48], [-2.23, 6.73, 15.11], [-4.48, 4.49, 15.08], [-4.45, 6.75, 16.61], [-2.22, 4.52, 16.72], [-4.49, 4.6, 18.2], [-2.16, 6.76, 18.26], [-2.24, 8.97, 7.14], [-4.48, 11.21, 7.39], [-2.24, 11.21, 8.72], [-4.48, 8.97, 8.74], [-4.49, 11.21, 10.31], [-2.24, 8.97, 10.35], [-4.48, 8.97, 11.92], [-2.24, 11.21, 11.92], [-2.24, 8.97, 13.5], [-4.48, 11.21, 13.5], [-2.25, 11.2, 15.12], [-4.47, 8.99, 15.08], [-4.46, 11.26, 16.77], [-2.26, 8.94, 16.71], [-4.63, 8.94, 18.24], [-2.22, 11.14, 18.26], [-6.72, 4.48, 7.14], [-0.0, 2.24, 7.39], [-6.73, 6.72, 8.72], [-4.48, 13.45, 8.74], [-0.0, 2.24, 10.31], [-6.73, 4.48, 10.35], [0.0, 0.0, 11.92], [-6.73, 6.73, 11.92], [-6.74, 4.47, 13.49], [-0.0, 2.25, 13.49], [-6.74, 6.72, 15.09], [-8.96, 4.49, 15.1], [-0.02, 2.24, 16.72], [-6.71, 4.45, 16.63], [-8.85, 4.62, 18.41], [-6.64, 6.72, 17.99], [-6.72, 8.97, 7.14], [-0.0, 6.73, 7.39], [2.24, 6.72, 8.72], [0.0, 4.48, 8.74], [-0.0, 6.73, 10.31], [-6.73, 8.97, 10.35], [0.0, 4.48, 11.92], [2.24, 6.73, 11.92], [2.25, 4.49, 13.48], [-0.0, 6.73, 13.49], [2.27, 6.73, 15.09], [0.0, 4.48, 15.1], [0.03, 6.69, 16.66], [2.22, 4.51, 16.6], [0.04, 4.35, 18.45], [2.23, 6.81, 18.12], [2.25, 8.97, 7.14], [-0.0, 11.21, 7.39], [-2.24, 2.24, 8.72], [0.0, 8.97, 8.74], [-0.0, 11.21, 10.31], [2.24, 8.97, 10.35], [0.0, 8.97, 11.92], [-2.24, 2.24, 11.92], [2.25, 8.97, 13.49], [-0.0, 11.21, 13.49], [-2.24, 2.26, 15.11], [-0.01, 8.96, 15.07], [-0.05, 11.21, 16.63], [2.28, 9.0, 16.62], [0.06, 8.94, 18.1], [-2.37, 2.27, 18.11], [-6.13, 3.34, 31.29], [0.03, 10.05, 30.24], [-3.32, 3.35, 30.24], [-2.77, 10.06, 29.39], [-5.03, 2.79, 28.6], [-2.74, 1.65, 28.6], [-0.52, 8.95, 27.65], [-5.57, 4.46, 26.79], [-2.2, 11.19, 26.79], [-3.88, 2.22, 25.91], [0.6, 8.39, 25.02], [-1.64, 9.51, 25.02], [-6.1, 3.39, 24.17], [0.07, 10.08, 23.25], [-3.31, 3.35, 23.2], [-2.82, 10.1, 22.45], [-5.03, 2.84, 21.54], [-2.73, 1.74, 21.32], [-0.53, 9.01, 20.83], [-6.43, 4.36, 19.51], [-4.47, 2.39, 19.36], [-3.88, 7.82, 31.29], [-2.21, 5.57, 30.24], [-1.07, 7.84, 30.24], [-5.01, 5.58, 29.39], [-2.79, 7.28, 28.6], [-0.5, 6.13, 28.6], [-2.76, 4.47, 27.65], [-3.33, 8.95, 26.79], [-4.45, 6.71, 26.79], [-1.64, 6.71, 25.91], [-1.64, 3.91, 25.02], [-3.88, 5.03, 25.02], [-3.92, 7.78, 24.09], [-2.22, 5.59, 23.26], [-1.11, 7.83, 23.28], [-4.88, 5.52, 22.18], [-2.72, 7.23, 21.42], [-0.51, 6.13, 21.64], [-2.45, 4.53, 20.37], [-2.81, 8.89, 19.61], [-4.4, 6.76, 19.52], [-1.64, 1.09, 31.29], [-4.45, 12.29, 30.24], [-7.8, 5.6, 30.24], [1.72, 7.82, 29.39], [-0.55, 0.55, 28.6], [-7.23, 3.89, 28.6], [-5.01, 11.19, 27.65], [-1.09, 2.22, 26.79], [2.28, 8.95, 26.79], [-8.37, 4.47, 25.91], [-3.88, 10.63, 25.02], [2.84, 7.27, 25.02], [-1.69, 1.03, 24.08], [-4.46, 12.3, 23.26], [-7.83, 5.59, 23.28], [1.88, 7.71, 22.13], [-0.48, 0.48, 21.45], [-7.23, 3.91, 21.65], [-4.64, 11.26, 20.28], [-0.74, 2.16, 19.78], [2.29, 9.01, 19.53], [0.6, 5.58, 31.29], [-6.7, 7.81, 30.24], [-5.56, 10.08, 30.24], [-0.52, 3.34, 29.39], [1.7, 5.04, 28.6], [-4.99, 8.38, 28.6], [-7.25, 6.71, 27.65], [1.16, 6.7, 26.79], [0.04, 4.47, 26.79], [-6.13, 8.95, 25.91], [-6.13, 6.15, 25.02], [0.6, 2.78, 25.02], [0.63, 5.65, 24.16], [-6.64, 7.83, 23.25], [-5.55, 10.07, 23.21], [-0.54, 3.36, 22.47], [1.7, 5.04, 21.56], [-4.95, 8.48, 21.28], [-7.26, 6.75, 20.75], [0.22, 6.62, 19.48], [2.28, 4.64, 19.39]], "largest_force_eV_per_A": 0.017}, "notes_on_the_results": {"warnings": ["The joined cell has rearranged, moving an atom of Ni in YNi₂ by 2.3 Å, and another search could end elsewhere."]}, "run_times": ["structure search with the learned potential PET-MAD and D3 (164 atoms): 295 s on 16 vCPUs (Intel Xeon).", "r²SCAN+rVV10 relaxation of a slab in our DFT code, 5 runs (80 to 164 atoms): 65 to 548 s each on 16 vCPUs (AMD EPYC, Intel Xeon).", "r²SCAN+rVV10 single point of a slab in our DFT code, 2 runs (164 atoms): 311 to 372 s each on 60 vCPUs (Intel Xeon).", "r²SCAN+rVV10 single point of a slab in our DFT code, 3 runs (80 to 84 atoms): 130 to 136 s each on 16 vCPUs (AMD EPYC)."]}